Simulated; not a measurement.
{"formula": "K3MgPu2O9", "space_group": "Cm", "property": "orbital make-up of the electronic states", "method": {"name": "r²SCAN+U (U = 1 eV on Pu), with Löwdin's projections of the states", "program": "dft", "known_error": "We haven't tested it with a U on an f shell, and without a U another choice of orbitals often changes a share by 10 to 60% of itself, and typically moves a centre by 0.1 eV, or by 0.3 for an early metal's d and 0.7 for a metal's p."}, "notes": ["The DFT code projects the states on free atoms' orbitals, made orthogonal by Löwdin's method, and our own script averages over energy, so counts and shares are approximate.", "A shell's centre is the mean energy of the middle 80% of its filled states, over all its element's atoms, and its marks are the means around their 10% and 90% points. Its count includes its share of the bonds, so a formally empty shell has one too.", "What a shell has below the lowest energy that is counted, as in the 2s bands of N, O and F, is left out, so its count can be short.", "Energies are from the valence-band top, and states are counted down to −12 eV, or −17 for K 3p. A shell may have gaps between its marks, so its centre is a mean and needn't be a level. Weight in a distant band can pull a mark far out, and the centre too.", "The U lowers the filled states of the shell that it acts on and raises the empty ones, so these figures depend on its size.", "In reality the 5f states of Pu are much changed by spin–orbit coupling and by correlation, which are left out, so their figures are only a rough guide.", "The shares of the highest filled and the lowest empty state are means over any states that are degenerate with them. Those within 0.3 eV can differ, since a flatter band nearby can outweigh that state.", "The rest of the states lies in shells that aren't named, such as most elements' outer s, or in no orbital, as between the atoms. Most metals' empty p shells aren't projected on, so their neighbours' counts and shares take in part of that weight.", "The d shell of Pu is wide enough to take in part of the neighbours' states, so its weight in the filled states can be too high.", "The remaining notes are on the crystal's structure and ground state.", "With spin–orbit coupling a gap in r²SCAN+U is usually too narrow, so it needn't be nearer the real one than the gap without.", "r²SCAN+U can choose the wrong magnetic order, or give one to a crystal that really has none.", "With a U, an order of the f orbitals can distort a crystal far more than it really does."], "caution": "The crystal's structure or ground state is in some doubt; see the notes after the results.", "structure": {"cell": {"a": 10.157, "b": 5.829, "c": 7.186, "beta": 90.15}, "sites": [["K", "2a", 0, 0, 0], ["K", "2a", 0.3318, 0, 0.3181], ["K", "2a", 0.6656, 0, 0.658], ["Mg", "2a", 0.6663, 0, 0.163], ["Pu", "2a", 0.3324, 0, 0.8341], ["Pu", "2a", 0.9982, 0, 0.4808], ["O", "2a", 0.1726, 0, 0.6656], ["O", "2a", 0.4908, 0, 0.9872], ["O", "2a", 0.8353, 0, 0.3308], ["O", "4b", 0.0811, 0.2427, 0.3288], ["O", "4b", 0.2523, 0.2411, 0.9866], ["O", "4b", 0.4155, 0.2472, 0.6642]], "relaxed_in": "r²SCAN+U (U = 1 eV on Pu)", "starting_structure": "a calculated one from the Alexandria database"}, "values": {"filled_shells": {"K 3p": {"electrons_per_atom": 6.0, "centre_eV": -11.99, "lower_mark_eV": -12.1, "upper_mark_eV": -11.9}, "Pu 6d": {"electrons_per_atom": 1.6, "centre_eV": -3.68, "lower_mark_eV": -4.6, "upper_mark_eV": -2.5}, "Pu 5f": {"electrons_per_atom": 4.7, "centre_eV": -2.48, "lower_mark_eV": -3.7, "upper_mark_eV": -1.0}, "O 2p": {"electrons_per_atom": 4.7, "centre_eV": -2.6, "lower_mark_eV": -4.3, "upper_mark_eV": -1.0}}, "shares_within_0.3_eV_of_the_valence_band_top_percent": {"O 2p": 49, "Pu 5f": 46, "Pu 6d": 2, "the rest": 3}, "shares_within_0.3_eV_of_the_conduction_band_bottom_percent": {"Pu 5f": 77, "O 2p": 18, "Pu 6d": 2, "the rest": 3}, "shares_of_the_highest_filled_state_percent": {"O 2p": 55, "Pu 5f": 42, "Pu 6d": 1, "the rest": 3}, "shares_of_the_lowest_empty_state_percent": {"Pu 5f": 85, "O 2p": 9, "Pu 6d": 4, "the rest": 1}, "other_spins_edge_below_the_valence_band_top_eV": 0.61, "other_spins_edge_above_the_conduction_band_bottom_eV": 0.17, "top_and_bottom_have_opposite_spins": false}, "ground_state": {"method": "r²SCAN+U", "program": "dft", "energy_above_hull_meV_per_atom": 77, "magnetic_order": "ferrimagnetic", "kind_of_order_is_decided_in_this_method": false}, "notes_on_the_results": {"notes": ["The highest energy at which K 3p holds most of the states is −11.84 eV, and the next band begins 6.55 eV above that.", "The remaining notes are on the crystal's structure and ground state.", "The crystal's structure is within 0.1 Å of space group P-3m1.", "The crystal's relaxation began in space group P-3m1 with 15 atoms in the primitive cell, and didn't keep that symmetry.", "The ground state's moments on plutonium are the spins alone, without the orbital moments that spin–orbit coupling brings. The real moments on plutonium, and their order, may be quite different, or they may vanish.", "The magnetic order is undecided, since the lowest states are too close to rank with confidence.", "The electrons with a U may settle in several states, and this is the lowest that a search found in this cell."]}, "run_times": {"this_property": ["r²SCAN+U single point with density of states (15 atoms, 144 k-points, 968-point k-mesh for the density of states, spin-polarised): 3.2 min on 16 vCPUs (Intel Xeon)."]}}